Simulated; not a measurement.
{"layers_of": "IrCp", "formula": "IrC5H5", "series": "Only the coverage changes.", "abbreviations": {"Cp": "cyclopentadienyl, C5H5"}, "face": "IrAl(110)", "about": "Part of a network of reactions for the thermal atomic layer deposition of IrAl on itself. The slab was cut from the crystal at rev-vdW-DF2's lattice (a = 3.006 Å), and is 6.5 Å thick, with its lowest 50% of atoms held and Al and Ir outermost. In rev-vdW-DF2 it had the lowest surface energy, by only 1 to 3%, of 8 endings of 5 low-index faces that aren't polar, each in its smallest cell, at chemical potentials midway between those of the film's equilibria with its two neighbouring solids. In rev-vdW-DF2's tests of this slab with Cl, CO and an adatom, a finer k-mesh than the energies' moved an energy of adsorption by up to 0.04 eV (2.2%), a wider cell (where the site was the same) by 0.02 eV (1.0%), and more held layers by 0.08 eV (4.1%), where the percentages are of those energies' mean size.", "method": "Plane-wave PAW DFT in our DFT code. rev-vdW-DF2 made the structures and vibrations, from starts that learned potentials proposed, and r²SCAN+rVV10, optB88-vdW and RPBE are single points on those structures. optB88-vdW is close kin to rev-vdW-DF2, so their agreement shows little. RPBE has no dispersion, so it binds large fragments too weakly, to the slab and to each other. A star marks what is adsorbed. Energies are electronic, with no zero-point energy unless they say so. PET-MAD ran with D3 dispersion. The slab is Al56Ir56, with its lowest 56 atoms held, in a cell of 1.79 nm² by 25 Å, with a dipole correction. Its k-mesh is 2×2 shifted for structures and 2×2 shifted for energies, which are extrapolated from a Gaussian smearing of 0.2 eV. Each energy had a search for lower electronic states. rev-vdW-DF2's also tested for a magnet, and the other methods have spin only where it found one. Each layer is the lowest that was found with every copy whole and touching the slab, and with no atom of the slab over about 1.8 Å from its site. It has to repeat with the cell, so an order that doesn't fit is missed. Copies may not come within bonding distance, of about 1.25 single bonds, except by metal, Si or B atoms, or as bare P. Nothing here tests a layer against breaking up, or against a compound of the film. The cell holds only a few copies, and some counts can't pack evenly in it. So where the binding jumps, and by how much, depends on the cell as well as on the ligand. ", "known_errors": ["Against 9 binding energies of H, O and small molecules on Ru, Rh and Ir, derived from measurements, the mean absolute error was 0.33 eV (29% of the mean size) in rev-vdW-DF2, 0.49 (43%) in r²SCAN+rVV10, 0.33 (29%) in optB88-vdW and 0.29 (25%) in RPBE. In rev-vdW-DF2, all of them were too strong. RPBE's error is mostly that of NH₃ and two alkanes, which it binds too weakly or not at all. In rev-vdW-DF2, 7 differences between them of over 0.2 eV (0.61 on average) were 25% off, and 100% had the right sign. So rev-vdW-DF2 missed our pass mark (0.2 eV and 25%, with differences under 50% off and 85% right in sign). Trends between faces are barely tested. No measured case had a halogen, a precursor or a large ligand, or was on Mo or a compound.", "Against the 7 densest layers seen in vacuum on Ru and Rh, the mean absolute error was 0.10 of a layer (17% of the mean size) in rev-vdW-DF2, 0.14 (23%) in r²SCAN+rVV10, 0.10 (17%) in optB88-vdW and 0.08 (14%) in RPBE. Ours end where one more molecule binds by under 30 kT, partly at assumed temperatures, and Cl's and Br's were 56% and 31% too dense in rev-vdW-DF2, though slow sticking may limit the measured ones. Against 2 measured falls of binding with coverage on Ru, the mean absolute error was 0.18 eV (41% of the mean size) in rev-vdW-DF2, 0.15 (34%) in r²SCAN+rVV10, 0.18 (40%) in optB88-vdW and 0.07 (16%) in RPBE. So rev-vdW-DF2 met our pass mark (20% in the layers, and 0.2 eV and 50% in the falls). No measured case was of a large ligand, or on Mo or a compound.", "For 42 random fragments and faces, a search twice as long from another seed differed by 0.010 eV a copy on average over 216 counts (4% of their mean change with coverage), and 0.24 at worst, where no atom of the slab had moved by over 0.8 Å. Where one had, it was 0.037 eV a copy on average over 69 counts (11% of their mean change with coverage), and 0.23 at worst.", "In 54 random cases with no spin in the narrower cells, VASP's r²SCAN+rVV10 gave the changes in a copy's mean energy with coverage within 0.011 eV of this program's on average (2.4% of their mean size), and 0.05 eV at worst."], "search": "At each count the learned potential PET-MAD began 64 to 112 relaxations, of ordered and random arrangements and of changes to the lowest. Another learned potential also ranked the lowest, with short anneals. DFT relaxed up to 5 of each count, and a lower one may exist.", "reaction": "Ir(solid) + 5 CH4(g) → Ir(Cp)* + 7.5 H2(g)", "how_to_read": "A further copy's energy is the mean for those added since the row before. Structures have z from the clean slab's highest atom, and leave out H. Distances between copies leave out H.", "clean_face_in_rev-vdW-DF2": {"sides_Å": [[14.73, 0.0], [-4.91, 12.15]], "repeats_of_its_smallest_cell": 14, "work_function_eV": 5.18, "highest_atoms_Å": "Al 8.59 8.68 -2.24; Al 11.04 5.21 -2.24; Al 13.50 1.74 -2.24; Al 6.14 6.94 -2.23; Al 8.59 3.47 -2.24; Al 11.05 0.00 -2.24; Al 1.23 8.68 -2.24; Al 3.68 5.21 -2.24; Al 6.14 1.74 -2.24; Al 3.68 10.41 -2.24; Al -1.23 6.94 -2.24; Al 1.23 3.47 -2.24; Al 3.68 0.00 -2.24; Al -3.68 10.42 -2.24; Ir 6.14 9.55 -2.31; Ir 8.59 6.08 -2.31; Ir 11.04 2.60 -2.31; Ir 3.68 7.81 -2.31; Ir 6.14 4.34 -2.31; Ir 8.59 0.87 -2.31; Ir -1.23 9.55 -2.31; Ir 1.23 6.08 -2.31; Ir 3.68 2.60 -2.31; Ir 1.23 11.28 -2.31; Ir 11.05 7.81 -2.31; Ir -1.23 4.34 -2.31; Ir 1.23 0.87 -2.31; Ir 8.59 11.28 -2.31; Al 7.36 10.42 0.00; Al 9.82 6.94 0.00; Al 12.27 3.47 0.00; Al 4.91 8.68 0.00; Al 7.36 5.21 0.00; Al 9.82 1.74 0.00; Al 0.00 10.41 0.00; Al 2.45 6.94 0.00; Al 4.91 3.47 0.00; Al 7.36 0.00 0.00; Al -2.45 8.68 0.00; Al 0.00 5.21 0.00; Al 2.45 1.74 0.00; Al 0.00 0.00 0.00; Ir 7.36 7.81 -0.23; Ir 9.82 4.34 -0.23; Ir 12.27 0.87 -0.23; Ir 4.91 6.07 -0.23; Ir 7.36 2.60 -0.23; Ir 4.91 11.28 -0.23; Ir 0.00 7.81 -0.23; Ir 2.46 4.34 -0.23; Ir 4.91 0.87 -0.23; Ir 2.45 9.55 -0.23; Ir -2.45 6.08 -0.23; Ir 0.00 2.60 -0.23; Ir -2.45 11.28 -0.23; Ir 9.82 9.55 -0.23"}, "layers": [{"copies": 1, "per_nm²": 0.6, "each_further_copy_eV": {"rev-vdW-DF2": 5.36, "r²SCAN+rVV10": 5.9, "optB88-vdW": 5.29, "RPBE": 6.43, "range": "1.14 eV, 20% of their mean size (0.61 eV without RPBE)", "signs": "agree"}, "in_rev-vdW-DF2": {"copies_by_their_bonds": {"Ir to 2 Al and 2 Ir": 1}, "bonds_to_the_slab_Å": {"Ir–Al": "2.42", "Ir–Ir": "2.69 to 2.82"}, "mean_bader_charge_e": -0.75, "work_function_eV": 4.62, "largest_move_of_a_slab_atom_Å": 0.25, "structure_Å": "Ir 6.18 9.48 1.63; C 7.02 10.40 3.51; C 5.61 10.65 3.48; C 4.94 9.38 3.48; C 5.95 8.34 3.52; C 7.23 8.98 3.53"}}, {"copies": 2, "per_nm²": 1.1, "each_further_copy_eV": {"rev-vdW-DF2": 5.53, "r²SCAN+rVV10": 6.12, "optB88-vdW": 5.57, "RPBE": 6.37, "range": "0.84 eV, 14% of their mean size (0.59 eV without RPBE)", "signs": "agree"}, "mean_of_all_copies_eV": {"rev-vdW-DF2": 5.45, "r²SCAN+rVV10": 6.01, "optB88-vdW": 5.43, "RPBE": 6.4}, "in_rev-vdW-DF2": {"copies_by_their_bonds": {"Ir to 2 Al and 2 Ir": 2}, "bonds_to_the_slab_Å": {"Ir–Al": "2.81 to 2.86", "Ir–Ir": "2.54"}, "to_the_nearest_other_copy_Å": "5.06", "mean_bader_charge_e": -0.14, "work_function_eV": 4.03, "largest_move_of_a_slab_atom_Å": 0.1, "structure_Å": "Ir 3.66 5.24 1.87; C 4.30 4.27 3.73; C 4.80 5.62 3.75; C 3.66 6.49 3.67; C 2.47 5.67 3.66; C 2.86 4.30 3.72; Ir 11.06 5.18 1.87; C 11.02 3.94 3.68; C 12.22 4.75 3.67; C 11.84 6.13 3.73; C 10.41 6.17 3.72; C 9.90 4.83 3.73"}}, {"copies": 3, "per_nm²": 1.7, "each_further_copy_eV": {"rev-vdW-DF2": 5.56, "r²SCAN+rVV10": 6.15, "optB88-vdW": 5.51, "RPBE": 6.62, "range": "1.11 eV, 19% of their mean size (0.64 eV without RPBE)", "signs": "agree"}, "mean_of_all_copies_eV": {"rev-vdW-DF2": 5.48, "r²SCAN+rVV10": 6.05, "optB88-vdW": 5.46, "RPBE": 6.48}, "in_rev-vdW-DF2": {"copies_by_their_bonds": {"Ir to 2 Al and 2 Ir": 3}, "bonds_to_the_slab_Å": {"Ir–Al": "2.70 to 3.01", "Ir–Ir": "2.52 to 2.58"}, "to_the_nearest_other_copy_Å": "4.00 to 4.70", "mean_bader_charge_e": -0.19, "work_function_eV": 3.78, "largest_move_of_a_slab_atom_Å": 0.11, "structure_Å": "Ir -3.51 10.24 1.88; C -4.45 10.64 3.84; C -4.47 9.22 3.63; C -3.11 8.80 3.47; C -2.24 9.94 3.64; C -3.07 11.08 3.87; Ir 1.09 3.62 1.88; C 1.98 3.10 3.83; C 2.08 4.52 3.68; C 0.76 5.02 3.52; C -0.18 3.92 3.64; C 0.58 2.73 3.83; Ir 8.54 3.56 1.87; C 9.65 3.33 3.76; C 9.12 4.66 3.71; C 7.68 4.54 3.64; C 7.33 3.15 3.70; C 8.54 2.40 3.74"}}, {"copies": 4, "per_nm²": 2.2, "each_further_copy_eV": {"rev-vdW-DF2": 5.61, "r²SCAN+rVV10": 6.21, "optB88-vdW": 5.54, "RPBE": 6.7, "range": "1.16 eV, 19% of their mean size (0.67 eV without RPBE)", "signs": "agree"}, "mean_of_all_copies_eV": {"rev-vdW-DF2": 5.51, "r²SCAN+rVV10": 6.09, "optB88-vdW": 5.48, "RPBE": 6.53}, "in_rev-vdW-DF2": {"copies_by_their_bonds": {"Ir to 2 Al and 2 Ir": 4}, "bonds_to_the_slab_Å": {"Ir–Al": "2.69 to 3.03", "Ir–Ir": "2.53 to 2.58"}, "to_the_nearest_other_copy_Å": "4.02 to 4.06", "mean_bader_charge_e": -0.23, "work_function_eV": 3.63, "largest_move_of_a_slab_atom_Å": 0.11, "structure_Å": "Ir -3.50 10.23 1.88; C -4.34 10.70 3.87; C -4.46 9.28 3.68; C -3.14 8.77 3.47; C -2.19 9.87 3.60; C -2.94 11.06 3.85; Ir 1.06 3.64 1.88; C 2.00 3.24 3.84; C 1.97 4.66 3.66; C 0.60 5.04 3.50; C -0.23 3.87 3.64; C 0.64 2.75 3.85; Ir 8.41 3.66 1.88; C 9.26 3.19 3.86; C 9.37 4.61 3.68; C 8.04 5.11 3.47; C 7.11 4.00 3.60; C 7.87 2.82 3.85; Ir 3.84 10.25 1.88; C 5.11 10.04 3.66; C 4.24 11.16 3.85; C 2.88 10.66 3.82; C 2.91 9.24 3.65; C 4.29 8.86 3.51"}}, {"copies": 5, "per_nm²": 2.8, "each_further_copy_eV": {"rev-vdW-DF2": 5.64, "r²SCAN+rVV10": 6.21, "optB88-vdW": 5.43, "RPBE": 7.81, "range": "2.38 eV, 38% of their mean size (0.78 eV without RPBE)", "signs": "agree"}, "mean_of_all_copies_eV": {"rev-vdW-DF2": 5.54, "r²SCAN+rVV10": 6.11, "optB88-vdW": 5.47, "RPBE": 6.79}, "in_rev-vdW-DF2": {"copies_by_their_bonds": {"Ir to 2 Al and 2 Ir": 4, "Ir to 1 Al and 2 Ir": 1}, "bonds_to_the_slab_Å": {"Ir–Al": "2.41 to 2.96", "Ir–Ir": "2.52 to 3.02"}, "to_the_nearest_other_copy_Å": "2.76 to 3.66", "contacts_of_bonding_length_between_copies": {"Ir–Ir": 1}, "mean_bader_charge_e": -0.51, "work_function_eV": 3.66, "largest_move_of_a_slab_atom_Å": 0.28, "structure_Å": "Ir 8.80 3.10 1.87; C 8.16 3.03 4.00; C 8.63 1.74 3.61; C 10.01 1.88 3.22; C 10.41 3.24 3.42; C 9.26 3.96 3.88; Ir 13.54 -0.83 1.68; C 13.81 -1.82 3.64; C 15.03 -1.14 3.31; C 14.76 0.27 3.28; C 13.37 0.46 3.55; C 12.78 -0.82 3.79; Ir -1.29 6.90 1.88; C -1.06 5.71 3.70; C -2.29 6.43 3.84; C -1.96 7.83 3.77; C -0.53 7.98 3.67; C 0.03 6.67 3.60; Ir 3.81 7.80 1.87; C 3.28 8.31 4.02; C 4.67 7.91 4.02; C 5.41 8.86 3.27; C 4.50 9.82 2.76; C 3.17 9.48 3.21; Ir 3.69 5.05 2.05; C 4.85 4.59 3.87; C 3.53 5.00 4.25; C 2.59 4.05 3.72; C 3.34 3.04 3.03; C 4.73 3.38 3.10"}}, {"copies": 6, "per_nm²": 3.4, "each_further_copy_eV": {"rev-vdW-DF2": 5.89, "r²SCAN+rVV10": 6.46, "optB88-vdW": 5.76, "RPBE": 8.26, "range": "2.50 eV, 38% of their mean size (0.70 eV without RPBE)", "signs": "agree"}, "mean_of_all_copies_eV": {"rev-vdW-DF2": 5.6, "r²SCAN+rVV10": 6.17, "optB88-vdW": 5.52, "RPBE": 7.03}, "in_rev-vdW-DF2": {"copies_by_their_bonds": {"Ir to 2 Al and 2 Ir": 4, "Ir to 1 Al and 2 Ir": 1, "Ir to 2 Al and 1 Ir": 1}, "bonds_to_the_slab_Å": {"Ir–Al": "2.41 to 3.02", "Ir–Ir": "2.52 to 3.00"}, "to_the_nearest_other_copy_Å": "2.67 to 3.37", "contacts_of_bonding_length_between_copies": {"Ir–Ir": 2}, "mean_bader_charge_e": -0.58, "work_function_eV": 3.62, "largest_move_of_a_slab_atom_Å": 0.29, "structure_Å": "Ir -3.78 10.55 1.87; C -2.83 10.26 3.86; C -2.87 11.67 3.60; C -4.24 12.02 3.41; C -5.06 10.85 3.61; C -4.18 9.76 3.90; Ir 6.14 9.56 1.89; C 7.29 8.34 3.35; C 6.61 9.32 4.14; C 5.20 9.02 4.11; C 5.00 7.88 3.30; C 6.28 7.46 2.82; Ir 1.18 5.94 1.70; C 0.93 4.36 3.29; C -0.34 5.01 3.17; C -0.16 6.39 3.50; C 1.21 6.59 3.86; C 1.90 5.33 3.72; Ir 5.82 2.03 2.01; C 6.43 3.81 3.24; C 5.08 4.01 2.81; C 4.29 2.91 3.31; C 5.14 2.10 4.13; C 6.47 2.65 4.07; Ir 1.16 11.53 1.84; C 1.78 11.46 4.06; C 0.49 10.85 4.00; C 0.58 9.72 3.14; C 1.95 9.60 2.71; C 2.68 10.71 3.25; Ir 11.01 0.17 2.07; C 10.36 0.27 4.22; C 11.76 0.62 4.13; C 11.88 1.79 3.33; C 10.56 2.20 2.92; C 9.63 1.22 3.43"}}, {"copies": 7, "per_nm²": 3.9, "each_further_copy_eV": {"rev-vdW-DF2": 6.22, "r²SCAN+rVV10": 6.76, "optB88-vdW": 6.08, "RPBE": 8.16, "range": "2.08 eV, 31% of their mean size (0.68 eV without RPBE)", "signs": "agree"}, "mean_of_all_copies_eV": {"rev-vdW-DF2": 5.69, "r²SCAN+rVV10": 6.26, "optB88-vdW": 5.6, "RPBE": 7.19}, "in_rev-vdW-DF2": {"copies_by_their_bonds": {"Ir to 2 Al and 2 Ir": 5, "Ir to 1 Al and 2 Ir": 2}, "bonds_to_the_slab_Å": {"Ir–Al": "2.38 to 3.12", "Ir–Ir": "2.55 to 3.00"}, "to_the_nearest_other_copy_Å": "2.64 to 3.28", "contacts_of_bonding_length_between_copies": {"Ir–Ir": 2}, "mean_bader_charge_e": -0.55, "work_function_eV": 3.64, "largest_move_of_a_slab_atom_Å": 0.26, "structure_Å": "Ir 11.06 0.10 2.09; C 10.09 0.33 4.09; C 11.51 0.24 4.27; C 12.13 1.36 3.61; C 11.09 2.14 3.02; C 9.83 1.49 3.28; Ir 6.10 9.62 1.82; C 7.01 8.91 3.82; C 5.83 9.20 4.56; C 4.79 8.38 4.10; C 5.29 7.59 3.04; C 6.70 7.85 2.91; Ir 5.89 1.94 2.00; C 6.61 3.68 3.17; C 5.24 3.92 2.81; C 4.45 2.86 3.38; C 5.31 2.03 4.16; C 6.65 2.53 4.03; Ir 1.29 5.89 1.68; C 1.25 4.28 3.25; C -0.06 4.84 3.19; C 0.04 6.22 3.55; C 1.40 6.51 3.87; C 2.16 5.31 3.67; Ir -3.80 10.68 1.89; C -2.82 10.59 3.90; C -2.70 11.93 3.41; C -4.03 12.41 3.18; C -4.97 11.38 3.59; C -4.22 10.27 4.07; Ir 10.65 5.57 1.93; C 11.34 6.99 3.48; C 9.93 7.16 3.21; C 9.24 5.98 3.65; C 10.21 5.05 4.10; C 11.51 5.67 3.99; Ir 1.21 11.42 1.82; C 2.65 10.51 3.24; C 1.82 11.35 4.03; C 0.48 10.84 4.00; C 0.48 9.68 3.18; C 1.82 9.46 2.72"}}, {"copies": 8, "per_nm²": 4.5, "each_further_copy_eV": {"rev-vdW-DF2": 8.12, "r²SCAN+rVV10": 8.81, "optB88-vdW": 7.96, "RPBE": 10.28, "range": "2.32 eV, 26% of their mean size (0.85 eV without RPBE)", "signs": "agree"}, "mean_of_all_copies_eV": {"rev-vdW-DF2": 5.99, "r²SCAN+rVV10": 6.58, "optB88-vdW": 5.89, "RPBE": 7.58}, "in_rev-vdW-DF2": {"copies_by_their_bonds": {"Ir to 2 Al and 2 Ir": 6, "Ir to 1 Al and 2 Ir": 2}, "bonds_to_the_slab_Å": {"Ir–Al": "2.40 to 3.09", "Ir–Ir": "2.54 to 3.06"}, "to_the_nearest_other_copy_Å": "2.13 to 3.05", "contacts_of_bonding_length_between_copies": {"C–Ir": 2, "Ir–Ir": 3}, "mean_bader_charge_e": -0.53, "work_function_eV": 3.88, "largest_move_of_a_slab_atom_Å": 0.29, "structure_Å": "Ir 8.64 3.74 1.98; C 9.20 5.29 3.37; C 7.90 4.78 3.76; C 8.05 3.43 4.20; C 9.42 3.09 4.00; C 10.14 4.23 3.51; Ir 8.51 8.95 1.93; C 9.16 10.15 3.73; C 7.83 10.46 3.30; C 7.01 9.27 3.45; C 7.84 8.24 3.95; C 9.18 8.76 4.07; Ir -1.23 9.53 1.58; C -0.94 9.05 3.79; C 0.05 9.96 3.33; C -0.62 11.16 2.89; C -2.03 10.98 3.09; C -2.22 9.68 3.62; Ir 3.84 2.57 1.75; C 4.86 3.42 3.53; C 5.14 2.00 3.54; C 4.50 1.45 4.69; C 3.83 2.49 5.37; C 4.02 3.68 4.67; Ir 1.33 2.98 1.96; C 1.07 1.82 3.71; C 0.65 3.13 4.10; C -0.82 3.29 3.83; C -1.16 2.23 2.92; C 0.06 1.40 2.77; Ir -1.10 4.20 1.92; C -2.67 6.32 4.86; C -1.40 6.08 5.51; C -0.43 5.95 4.54; C -1.06 6.05 3.22; C -2.46 6.36 3.50; Ir 3.69 10.65 2.09; C 3.37 12.64 2.96; C 2.49 11.77 3.68; C 3.27 10.82 4.38; C 4.65 11.09 4.10; C 4.71 12.21 3.21; Ir 3.57 7.98 1.83; C 4.68 6.79 3.34; C 3.99 7.78 4.09; C 2.57 7.56 3.92; C 2.40 6.43 3.08; C 3.70 5.96 2.71"}}, {"copies": 9, "per_nm²": 5.0, "each_further_copy_eV": {"rev-vdW-DF2": 8.79, "r²SCAN+rVV10": 9.59, "optB88-vdW": 8.31, "RPBE": 10.38, "range": "2.07 eV, 22% of their mean size (1.28 eV without RPBE)", "signs": "agree"}, "mean_of_all_copies_eV": {"rev-vdW-DF2": 6.3, "r²SCAN+rVV10": 6.91, "optB88-vdW": 6.16, "RPBE": 7.89}, "in_rev-vdW-DF2": {"copies_by_their_bonds": {"Ir to 2 Al and 2 Ir": 6, "Ir to 1 Al and 2 Ir": 2, "Ir to 2 Al and 1 Ir": 1}, "bonds_to_the_slab_Å": {"Ir–Al": "2.37 to 3.00", "Ir–Ir": "2.57 to 3.00"}, "to_the_nearest_other_copy_Å": "2.50 to 3.01", "contacts_of_bonding_length_between_copies": {"Ir–Ir": 4}, "mean_bader_charge_e": -0.61, "work_function_eV": 3.98, "largest_move_of_a_slab_atom_Å": 0.38, "structure_Å": "Ir 1.36 0.70 1.58; C 1.83 0.02 3.55; C 3.21 0.17 4.02; C 3.22 0.87 5.20; C 1.85 1.18 5.56; C 1.01 0.66 4.60; Ir 1.40 8.16 2.09; C 1.09 7.66 4.22; C 0.83 9.06 4.05; C -0.25 9.20 3.12; C -0.71 7.89 2.79; C 0.14 6.94 3.42; Ir 8.53 3.72 2.03; C 8.01 4.12 4.22; C 9.43 4.12 4.02; C 9.76 5.16 3.10; C 8.53 5.79 2.72; C 7.45 5.13 3.38; Ir 3.81 7.51 1.91; C 4.89 7.98 5.48; C 6.01 7.51 4.73; C 5.92 8.01 3.44; C 4.71 8.83 3.34; C 4.10 8.77 4.67; Ir 10.94 7.99 1.53; C 9.27 8.36 4.10; C 9.54 8.06 5.40; C 10.93 8.35 5.66; C 11.51 8.82 4.52; C 10.50 8.82 3.44; Ir 3.76 4.97 2.07; C 3.74 4.92 4.32; C 2.42 4.64 3.86; C 2.45 3.44 3.09; C 3.80 2.97 3.06; C 4.59 3.89 3.83; Ir 8.42 0.88 1.98; C 8.01 0.97 4.24; C 6.81 1.29 3.52; C 6.41 0.15 2.77; C 7.40 -0.86 2.96; C 8.36 -0.37 3.89; Ir -1.28 4.41 1.57; C -0.43 4.34 5.39; C -1.31 5.47 5.52; C -2.20 5.47 4.48; C -1.92 4.32 3.62; C -0.80 3.63 4.26; Ir 11.13 0.12 2.12; C 11.32 0.03 4.46; C 11.93 -1.13 3.93; C 12.95 -0.71 3.02; C 12.98 0.73 3.00; C 11.94 1.18 3.88"}}, {"copies": 10, "per_nm²": 5.6, "each_further_copy_eV": {"rev-vdW-DF2": 8.57, "r²SCAN+rVV10": 9.65, "optB88-vdW": 8.54, "RPBE": 10.7, "range": "2.16 eV, 23% of their mean size (1.11 eV without RPBE)", "signs": "agree"}, "mean_of_all_copies_eV": {"rev-vdW-DF2": 6.53, "r²SCAN+rVV10": 7.18, "optB88-vdW": 6.4, "RPBE": 8.17}, "in_rev-vdW-DF2": {"copies_by_their_bonds": {"Ir to 1 Al and 2 Ir": 9, "Ir to 2 Al and 2 Ir": 1}, "bonds_to_the_slab_Å": {"Ir–Al": "2.44 to 2.72", "Ir–Ir": "2.57 to 3.05"}, "to_the_nearest_other_copy_Å": "2.17 to 2.60", "contacts_of_bonding_length_between_copies": {"Ir–Ir": 7, "C–Ir": 2}, "mean_bader_charge_e": -0.41, "work_function_eV": 4.11, "largest_move_of_a_slab_atom_Å": 0.37, "structure_Å": "Ir -0.88 11.85 1.97; C -0.62 10.65 4.99; C -1.31 11.52 4.03; C -1.75 12.67 4.85; C -1.28 12.52 6.12; C -0.58 11.26 6.21; Ir 4.10 5.12 2.12; C 3.44 3.20 3.01; C 4.72 3.56 3.53; C 4.56 4.77 4.29; C 3.20 5.16 4.23; C 2.50 4.21 3.43; Ir 6.40 12.07 2.05; C 4.59 11.07 5.00; C 5.66 10.81 4.13; C 6.56 11.95 4.18; C 5.93 12.90 5.10; C 4.77 12.35 5.59; Ir 11.40 4.87 1.98; C 10.88 4.33 5.93; C 9.63 3.99 5.32; C 9.86 3.62 4.02; C 11.30 3.69 3.73; C 11.89 4.15 5.01; Ir -1.21 1.12 2.05; C -0.87 1.74 4.20; C -0.10 0.58 3.95; C 0.81 0.87 2.88; C 0.65 2.25 2.53; C -0.46 2.76 3.27; Ir 6.31 0.85 1.99; C 6.47 0.67 4.24; C 6.84 -0.56 3.61; C 8.00 -0.31 2.80; C 8.34 1.07 2.93; C 7.39 1.67 3.81; Ir 6.35 6.65 1.94; C 7.43 6.17 4.87; C 7.38 5.63 3.49; C 8.68 6.04 2.90; C 9.36 6.89 3.83; C 8.58 6.86 5.06; Ir -1.35 6.32 2.06; C -1.44 6.96 4.17; C -0.29 6.12 4.03; C 0.59 6.74 3.08; C 0.05 8.00 2.70; C -1.24 8.10 3.30; Ir 8.57 8.05 2.11; C 9.71 9.64 5.65; C 10.90 9.65 4.85; C 10.53 9.72 3.52; C 9.07 9.68 3.43; C 8.61 9.63 4.83; Ir 3.87 7.69 1.80; C 2.76 8.00 5.97; C 4.17 7.71 6.00; C 4.69 7.97 4.76; C 3.61 8.39 3.85; C 2.43 8.43 4.70"}}], "denser_layers": "The search stopped once further copies bound over 3.5 eV more weakly than a lone one on PET-MAD. The last rows may lie past any real saturation.", "whether_the_methods_agree_on_further_copies": {"margin_eV": 0.05, "on_each_member's_sign": {"agree": 10, "disagree": 0}, "on_each_pair's_order": {"agree": 36, "disagree": 7, "too_close_to_tell": 2}}, "run_times": ["a search for a fragment's layers with the learned potential PET-MAD (233 atoms): 8,298 s on 16 vCPUs (AMD EPYC).", "anneals by molecular dynamics, and relaxations with a learned potential, and not DFT, 10 runs (123 to 222 atoms): 106 to 146 s each on one shared H100.", "relaxations with a learned potential, and not DFT, 10 runs (123 to 222 atoms): 2 to 6 s each on one shared H100.", "rev-vdW-DF2 relaxation of a slab in our DFT code, 41 runs (112 to 222 atoms): 81 to 2,177 s each on 16 vCPUs (AMD EPYC, Intel Xeon).", "rev-vdW-DF2 single point on a slab in our DFT code, with a search for lower electronic states, 12 runs (112 to 222 atoms): 57 to 1,118 s each on 16 vCPUs (AMD EPYC, Intel Xeon).", "r²SCAN+rVV10 single point on a slab in our DFT code, with a search for lower electronic states, 11 runs (112 to 222 atoms): 240 to 387 s each on 16 vCPUs (AMD EPYC).", "optB88-vdW single point on a slab in our DFT code, with a search for lower electronic states, 11 runs (112 to 222 atoms): 63 to 128 s each on 16 vCPUs (AMD EPYC).", "RPBE single point on a slab in our DFT code, with a search for lower electronic states, 11 runs (112 to 222 atoms): 34 to 89 s each on 16 vCPUs (AMD EPYC, Intel Xeon)."]}